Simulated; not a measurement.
{"formula": "NbVMn2", "space_group": "Pmma", "property": "orbital make-up of the electronic states", "method": {"name": "r²SCAN, with Löwdin's projections of the states", "program": "our DFT code", "known_error": "In our tests on 61 crystals, our DFT code and VASP agreed within 0.05 eV on a centre and 1 point on a share nine times in ten, but another choice of orbitals often changes a share by 10 to 60% of itself, and typically moves a centre by 0.1 eV, or by 0.3 for an early metal's d and 0.7 for a metal's p."}, "notes": ["Our DFT code projects the states on free atoms' orbitals, made orthogonal by Löwdin's method, and our own script averages over energy, so counts and shares are approximate.", "A shell's centre is the mean energy of the middle 80% of its filled states, over all its element's atoms, and its marks are the means around their 10% and 90% points. Its count includes its share of the bonds, so a formally empty shell has one too.", "Energies are from the Fermi level, and states are counted down to −12 eV, or −17 for Nb 4d and V 3d. A shell may have gaps between its marks, so its centre is a mean and needn't be a level. Weight in a distant band can pull a mark far out, and the centre too.", "Densities of states are of both spins, and are converged to about 5%, except beside narrow peaks and in dips. Those at the Fermi level are averaged over about 0.1 eV, so beside a steep edge they take in its tail.", "The rest of the states lies in shells that aren't named, such as most elements' outer s, or in no orbital, as between the atoms. Most metals' empty p shells aren't projected on, so their neighbours' counts and shares take in part of that weight.", "The remaining notes are on the crystal's structure and ground state.", "r²SCAN can give a metal moments that are too large, or that the real one lacks, and can choose the wrong order."], "values": {"filled_shells": {"Nb 4d": {"electrons_per_atom": 4.4, "centre_eV": -2.48, "lower_mark_eV": -4.2, "upper_mark_eV": -0.6}, "V 3d": {"electrons_per_atom": 3.9, "centre_eV": -1.87, "lower_mark_eV": -3.6, "upper_mark_eV": -0.6}, "Mn 3d": {"electrons_per_atom": 5.8, "centre_eV": -2.31, "lower_mark_eV": -3.7, "upper_mark_eV": -0.7}}, "states_at_the_fermi_level_per_eV_per_atom": 0.69, "mean_states_per_eV_per_atom_in_ranges_from_the_fermi_level": {"−1.5 to 0 eV": 1.03, "−0.3 to 0 eV": 0.79, "0 to 0.3 eV": 0.7, "0 to 1.5 eV": 0.86}, "shares_at_the_fermi_level_percent": {"Mn 3d": 40, "Nb 4d": 27, "V 3d": 14, "the rest": 20}, "states_at_the_fermi_level_per_eV_per_atom_of_its_element": {"Nb 4d": 0.73, "V 3d": 0.38, "Mn 3d": 0.55}}, "structure": {"cell": {"a": 4.297, "b": 3.038, "c": 8.782}, "sites": [["Nb", "2e", 0.25, 0, 0.1269], ["V", "2e", 0.25, 0, 0.6224], ["Mn", "2f", 0.25, 0.5, 0.3838], ["Mn", "2f", 0.25, 0.5, 0.8641]], "relaxed_in": "r²SCAN", "starting_structure": "a calculated one from the Alexandria database"}, "ground_state": {"method": "r²SCAN", "program": "our DFT code", "energy_above_hull_meV_per_atom": 82, "magnetic_order": "ferrimagnetic"}, "notes_on_the_results": {"notes": ["Within 1.5 eV of the Fermi level the density of states, per eV and atom and averaged over about 0.1 eV, is highest (1.48) at +1.45 eV. Within 1.5 eV of the Fermi level it is lowest (0.62) at +0.60 eV."]}, "run_times": {"this_property": ["Our DFT code, r²SCAN single point with density of states (8 atoms, 384 k-points, 2,640-point k-mesh for the density of states, spin-polarised): 64 s on 16 vCPUs (Intel Xeon)."]}}